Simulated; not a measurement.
{"formula": "K2LiMnO4", "space_group": "C2/m", "property": "relaxed structure and formation energy", "method": {"name": "r²SCAN+U (U = 1.7 eV on Mn)", "program": "dft", "known_error": "On oxides and halides with a U in our tests, it missed measured formation enthalpies by 0.03 eV per atom and volumes by 1% on average. Its competing phases and elements may have used any of our builds. Put on one zero, their energies agreed within 0.13 meV per atom in nine of ten, but about one magnetic run in fifty ended in another state."}, "notes": ["The hull is built from a list of measured and predicted phases of these elements, in the same method. Most of those were relaxed by a learned potential and then loosely by DFT, which in a few left the potential's cell as it was.", "The energies of the metals with a U, and of O₂, F₂ and Cl₂, each have a shift that is fitted to measured formation enthalpies.", "A label such as K1 counts that element's sites, in the structure's order.", "The formation energy is relative to bcc K, bcc Li, Mn's fitted energy and O₂'s fitted energy.", "Our list of phases has no other structure of this formula, so none was compared.", "In our tests on oxides, the gap in r²SCAN with a U missed measured ones by 0.5 eV on average, and was about as often too wide as too narrow.", "r²SCAN+U can choose the wrong magnetic order, or give one to a crystal that really has none."], "caution": "Some of these results are doubtful; see the notes after them.", "values": {"formation_energy_eV_per_atom": -1.888, "energy_above_hull_meV_per_atom": 11, "band_gap_eV": 2.15, "gap_is_direct": false, "least_direct_gap_eV": 2.23, "density_g_per_cm3": 2.88, "volume_Å3_per_atom": 14.71, "magnetic_order": "ferromagnetic", "kind_of_order_is_decided_in_this_method": false, "net_moment_μB_per_formula_unit": 2.0, "dimensions_of_bonding": 3, "is_polar": false, "nearest_neighbours_Å": {"Mn–O": 1.69, "Li–O": 1.93, "K–O": 2.64}, "neighbours": {"K1 and K2": "8 O at 2.64 to 3.16 Å [more O from 3.27 Å]", "Li": "4 O (2 at 1.93 and 2 at 1.97 Å) [LiO₄, with angles of 91, 101, 112 and 126°]", "Mn": "4 O (3 at 1.69 and 1 at 1.70 Å) [MnO₄ tetrahedron]", "O1": "1 Mn at 1.70 Å, 2 Li at 1.97 Å and 3 K (1 at 3.00 and 2 at 3.16 Å)", "O2": "1 Mn at 1.69 Å and 5 K (1 at 2.64, 2 at 2.83 and 2 at 2.85 Å)", "O3": "1 Mn at 1.69 Å, 1 Li at 1.93 Å and 4 K at 2.73 to 3.01 Å"}, "shortest_distances_of_other_pairs_Å": {"Li–Li": 2.76, "K–Li": 3.13, "K–Mn": 3.13, "Li–Mn": 3.28, "K–K": 3.32}, "lowest_mixture_of_other_formulas": [{"formula": "K3MnO4", "space_group": "Pnma", "share_of_atoms": 0.625, "formation_energy_eV_per_atom": -1.818, "structure_is_by_analogy": true}, {"formula": "Li2MnO3", "space_group": "C2/m", "share_of_atoms": 0.281, "formation_energy_eV_per_atom": -2.198, "structure_is_from": "the Materials Project"}, {"formula": "Li2O", "space_group": "Fm-3m", "share_of_atoms": 0.047, "formation_energy_eV_per_atom": -2.031, "structure_is_from": "the Materials Project"}, {"formula": "KO2", "space_group": "Immm", "share_of_atoms": 0.047, "formation_energy_eV_per_atom": -1.043, "structure_is_by_analogy": true}], "energy_above_that_mixture_meV_per_atom": 11}, "structure": {"cell": {"a": 8.256, "b": 7.654, "c": 7.449, "beta": 90.48}, "sites": [["K", "4g", 0, 0.217, 0], ["K", "4i", 0.2997, 0, 0.3251], ["Li", "4h", 0, 0.1801, 0.5], ["Mn", "4i", 0.2855, 0, 0.7455], ["O", "4i", 0.0954, 0, 0.6564], ["O", "4i", 0.2768, 0, 0.9716], ["O", "8j", 0.115, 0.3208, 0.3276]], "relaxed_in": "r²SCAN+U (U = 1.7 eV on Mn)", "before_relaxation": {"source": "a calculated one from the Open Quantum Materials Database", "space_group": "C2/m", "cell": {"a": 8.191, "b": 7.663, "c": 7.455, "beta": 90.59}, "sites": [["K", "4g", 0, 0.2163, 0], ["K", "4i", 0.2987, 0, 0.3264], ["Li", "4h", 0, 0.1798, 0.5], ["Mn", "4i", 0.2848, 0, 0.7487], ["O", "4i", 0.0894, 0, 0.6617], ["O", "4i", 0.2783, 0, 0.9777], ["O", "8j", 0.1154, 0.3184, 0.3274]]}}, "notes_on_the_results": {"notes": ["DFT reaches this structure both by itself and after a learned potential has taken the relaxation's first steps. No distortion of lower symmetry was looked for, except any that an order of spins or orbitals brings, so the crystal may be unstable against one.", "Another state ties with parallel spins, which are shown by convention.", "The lowest orders that were compared lie within 1 meV per magnetic atom of each other, so in this method the crystal would order only below about 10 K, if at all, unless other pairs of spins couple more strongly.", "Through its 4 O, Li shares an edge with 1 Li, and corners with 4 Mn. Through its 4 O, Mn shares corners with 4 Li. That count leaves out K.", "The relaxed crystal is itself among the listed phases, one from OQMD.", "The magnetic order is undecided, since the lowest states are too close to rank with confidence.", "The gap depends on the order: in r²SCAN+U and on the same k-points, another state, with opposed spins and no net moment, has a gap that is 0.06 eV wider.", "Occupations of the d shells' natural orbitals, out of 1 for each spin, with U = 1.7 eV on Mn: Mn, majority 0.99 × 2, 0.49, 0.48 × 2 and minority 0.39 × 2, 0.38, 0.26 × 2.", "The electrons with a U may settle in several states, and this is the lowest that a search found in this cell.", "The band gap is indirect, from the zone-boundary point k = (1, 0, 0) to the zone-boundary point k = (0.5, 0.5, −0.5). Both edges of the gap belong to the majority spin. The least direct gap within one spin lies at the zone-boundary point k = (0.5, 0.5, −0.5). Here k is in the reciprocal axes of the conventional cell."]}, "run_times": {"relaxation_and_ground_state": ["The learned potential PET-OMat, first guess at the structure, which DFT may not use (16 atoms): 9 s on 4 vCPUs (AMD EPYC).", "r²SCAN+U single point, 12 runs: from 6 s (16 atoms, 30 k-points, light settings) to 30 s (32 atoms, 15 k-points, spin-polarised, light settings) on 4 vCPUs, summing to 3.2 min.", "r²SCAN+U single point, 11 runs (spin-polarised): from 10 s (32 atoms, 16 k-points, light settings) to 34 s (32 atoms, 98 k-points) on 16 vCPUs (Intel Xeon), summing to 3.2 min.", "r²SCAN+U search for the lowest filling of the orbitals, 3 runs (16 atoms, 16 k-points, spin-polarised, light settings): 8 to 20 s each on 4 vCPUs, summing to 40 s.", "r²SCAN+U relaxation, 2 runs (16 atoms, spin-polarised): 13 s (30 k-points, 4 steps) and 15 s (36 k-points, 6 steps) on 16 vCPUs (Intel Xeon).", "r²SCAN+U single point with band energies, 2 runs (16 atoms, 196 k-points, spin-polarised): 32 s (bands at 41 k-points) and 46 s (bands at 90 k-points) on 16 vCPUs (Intel Xeon).", "Together these used 96 vCPU-minutes."]}}